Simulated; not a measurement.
{"formula": "Y6SbP4", "space_group": "Cmcm", "property": "relaxed structure and formation energy", "method": {"name": "r²SCAN", "program": "dft", "known_error": "On compounds other than oxides and halides in our tests, it missed measured formation enthalpies by 0.06 eV per atom and volumes by 1.6% on average. Its competing phases and elements may have used any of our builds. Put on one zero, their energies agreed within 0.13 meV per atom in nine of ten, but about one magnetic run in fifty ended in another state."}, "notes": ["A learned potential took the relaxation's first steps, and DFT finished it. No distortion of lower symmetry was looked for, except any that an order of spins or orbitals brings, so the crystal may be unstable against one.", "The values with spin–orbit coupling rest on a further run, with no atom moved and the spins started along c. All the others leave it out.", "The hull is built from a list of measured and predicted phases of these elements, in the same method. Most of those were relaxed by a learned potential and then loosely by DFT, which in a few left the potential's cell as it was.", "In our tests the cohesive energies of 22 transition metals missed by 0.4 eV per atom on average, and a compound carries its elements' errors in proportion.", "The states at the Fermi level are averaged over about 0.1 eV.", "A label such as Y1 counts that element's sites, in the structure's order.", "The formation energy is relative to hcp Y (ferromagnetic in r²SCAN, unlike the real metal; the moments lower that metal by about 40 meV per Y atom), rhombohedral Sb and black P (measured enthalpies usually start from red P or else from white P, which lies higher).", "Our list of phases has no other structure of this formula, so none was compared."], "caution": "Some of these results are doubtful; see the notes after them.", "values": {"formation_energy_eV_per_atom": -1.654, "energy_above_hull_meV_per_atom": 0, "cohesive_energy_eV_per_atom": 5.36, "band_gap_eV": 0.0, "states_at_fermi_level_per_eV_per_atom": 0.36, "unenhanced_sommerfeld_coefficient_mJ_per_K2_per_mol_of_atoms": 0.84, "density_g_per_cm3": 4.72, "volume_Å3_per_atom": 24.9, "magnetic_order": "antiferromagnetic", "kind_of_order_is_decided_in_this_method": true, "net_moment_μB_per_formula_unit": 0.0, "formation_energy_with_spin_orbit_eV_per_atom": -1.654, "band_gap_with_spin_orbit_eV": 0.0, "states_at_fermi_level_with_spin_orbit_per_eV_per_atom": 0.36, "dimensions_of_bonding": 3, "is_polar": false, "nearest_neighbours_Å": {"Y–P": 2.71, "Y–Sb": 3.06}, "neighbours": {"Y1": "6 P (2 at 2.83 and 4 at 2.86 Å) [YP₆ octahedron]", "Y2": "2 P at 2.72 Å (139° apart) and 2 Sb at 3.06 Å [YP₂Sb₂, with angles of 83, 105 and 139°]", "Y3": "5 P (1 at 2.78, 2 at 2.82 and 2 at 2.84 Å) and 1 Sb at 3.74 Å [YP₅ square pyramid]", "Y4": "3 P (1 at 2.71 and 2 at 2.77 Å) and 2 Sb at 3.20 Å [YP₃, with angles of 94 and 95°]", "Sb": "8 Y (2 at 3.06, 4 at 3.20 and 2 at 3.74 Å) [1 more Y at 4.34 Å]", "P1 and P2": "6 Y at 2.71 to 2.86 Å"}, "shortest_distances_of_other_pairs_Å": {"Y–Y": 3.71}, "lowest_mixture_of_other_formulas": [{"formula": "Y7SbP5", "space_group": "Cmcm", "share_of_atoms": 0.946, "formation_energy_eV_per_atom": -1.689, "structure_is_by_analogy": true}, {"formula": "Y5Sb3", "space_group": "P6_3/mcm", "share_of_atoms": 0.049, "formation_energy_eV_per_atom": -1.094, "structure_is_from": "the Materials Project"}, {"formula": "Y", "share_of_atoms": 0.006}], "energy_above_that_mixture_meV_per_atom": -4}, "structure": {"cell": {"a": 4.064, "b": 13.244, "c": 20.356}, "sites": [["Y", "4a", 0, 0, 0], ["Y", "4c", 0, 0.1657, 0.25], ["Y", "8f", 0, 0.2723, 0.581], ["Y", "8f", 0, 0.4613, 0.1588], ["Sb", "4c", 0, 0.8381, 0.25], ["P", "8f", 0, 0.0936, 0.1248], ["P", "8f", 0, 0.3629, 0.0421]], "relaxed_in": "r²SCAN", "before_relaxation": {"source": "a calculated one from the Alexandria database", "space_group": "Cmcm", "cell": {"a": 4.067, "b": 13.228, "c": 20.378}, "sites": [["Y", "4a", 0, 0, 0], ["Y", "4c", 0, 0.1646, 0.25], ["Y", "8f", 0, 0.2722, 0.5813], ["Y", "8f", 0, 0.4615, 0.1587], ["Sb", "4c", 0, 0.8384, 0.25], ["P", "8f", 0, 0.0937, 0.1244], ["P", "8f", 0, 0.363, 0.042]]}}, "notes_on_the_results": {"notes": ["Through its 2 to 6 P, each Y shares edges with 0 to 12 Y, and corners with 6 to 10 Y (Y–P–Y 89 to 179°). That count leaves out Sb.", "The relaxed crystal is itself among the listed phases, one from Alexandria.", "DFT often gives a metal weak moments that the real one lacks, so this one's may not be real."]}, "run_times": {"relaxation_and_ground_state": ["The learned potential PET-MAD, first guess at the structure, which DFT may not use (22 atoms): 16 s on 4 vCPUs (AMD EPYC).", "r²SCAN single point (22 atoms, 24 k-points, spin-polarised): 44 s on 4 vCPUs (AMD EPYC).", "r²SCAN single point, 10 runs: from 9 s (22 atoms, 96 k-points, light settings) to 1.8 min (44 atoms, 80 k-points, spin-polarised) on 16 vCPUs (AMD EPYC), summing to 7.3 min.", "r²SCAN relaxation, 3 runs: from 22 s (22 atoms, 96 k-points, 5 steps) to 91 s (44 atoms, 40 k-points, spin-polarised, 4 steps) on 16 vCPUs (AMD EPYC), summing to 2.8 min.", "r²SCAN single point with band energies (44 atoms, 80 k-points, bands at 74 k-points, spin-polarised): 3.3 min on 16 vCPUs (AMD EPYC).", "r²SCAN single point with density of states (44 atoms, 24 k-points, 192-point k-mesh for the density of states, spin-polarised): 87 s on 16 vCPUs (AMD EPYC).", "r²SCAN+SOC single point with density of states (44 atoms, 24 k-points, 192-point k-mesh for the density of states): 5.1 min on 16 vCPUs (AMD EPYC).", "Together these used 5.4 vCPU-hours."]}}